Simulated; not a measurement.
{"formula": "Mg2Ga2Te2S3", "space_group": "P-3m1", "property": "phonon spectrum", "method": {"name": "harmonic phonons by finite displacements in r²SCAN+rVV10", "program": "The DFT code for the forces and phonopy 4.13 for the interpolation, with our own scripts for the force constants and sums", "known_error": "In our tests of r²SCAN on insulators without moments, the highest optical frequency at Γ, without any longitudinal shift, was typically 1.3% from the measured one (91 crystals) and the entropy at 298 K 1.2% (62), with nine in ten within about 6 and 4%, but one soft polar mode was 30% too low."}, "notes": ["The force constants are from frozen waves at 4 distinct wavevectors, on a superlattice that is at least 7 Å across.", "The LO–TO splitting is from Born charges and ε∞ found by perturbation theory with r²SCAN.", "The sums over the modes are given whether or not the crystal survives to each temperature, and leave out anharmonicity and thermal expansion.", "An instability between the calculated wavevectors could be missed, as could a weak one to a uniform strain.", "The Debye temperature is that of a Debye spectrum with the same mean frequency, and can lie far from the usual one, which rests on the sound waves.", "The dispersion's lines are in the reciprocal axes of the conventional cell, and run from Γ up to the wave that doubles the primitive cell. A point with * is interpolated, which is least sure for the lowest branches, and can make a real mode imaginary. At ζ = 0 the longitudinal modes have their shift for that direction. On a superlattice under 10 Å across, a low mode with * can be off by half or more, as one was in our test of HfVGe.", "The values leave out spin–orbit coupling.", "The remaining notes are on the crystal's structure and ground state.", "The gap in r²SCAN+rVV10 is typically 20 to 30% too narrow, by our tests.", "With spin–orbit coupling a gap in r²SCAN+rVV10 is usually too narrow, so it needn't be nearer the real one than the gap without."], "caution": "Some of these results are doubtful; see the notes after them.", "structure": {"cell": {"a": 3.939, "c": 16.008}, "sites": [["Mg", "2d", "1/3", "2/3", 0.0922], ["Ga", "2d", "1/3", "2/3", 0.6932], ["Te", "2d", "1/3", "2/3", 0.3878], ["S", "1a", 0, 0, 0], ["S", "2d", "1/3", "2/3", 0.83]], "relaxed_in": "r²SCAN+rVV10", "starting_structure": "a calculated one, made by putting other elements into a structure from the Materials Project or the Crystallography Open Database and relaxing it with the learned potential PET-OMat"}, "values": {"has_imaginary_modes": false, "highest_frequency_cm-1": 445, "optical_frequencies_at_gamma_cm-1": [30, 30, 53, 53, 63, 90, 90, 126, 126, 147, 185, 185, 186, 186, 199, 230, 234, 234, 240, 240, 293, 307, 424, 445], "frequencies_at_zone_boundary_cm-1": {"A": [15, 15, 24, 24, 26, 54, 54, 56, 90, 90, 126, 126, 148, 185, 185, 186, 186, 199, 230, 234, 234, 240, 240, 307, 332, 445, 445], "L": [56, 60, 72, 79, 88, 97, 101, 109, 151, 151, 154, 176, 185, 186, 193, 202, 215, 216, 228, 234, 242, 243, 246, 261, 304, 405, 405], "M": [58, 58, 70, 79, 90, 97, 101, 109, 151, 151, 154, 175, 185, 187, 194, 203, 211, 219, 228, 235, 242, 243, 244, 261, 305, 405, 405]}, "dispersion_cm-1": {"(ζ, 0, 0)": {"ζ = 0": [0, 0, 0, 30, 30, 53, 53, 63, 90, 90, 126, 137, 147, 185, 186, 186, 194, 199, 230, 234, 240, 240, 293, 294, 307, 424, 445], "ζ = 1/4*": [42, 43, 45, 54, 80, 83, 86, 99, 130, 138, 144, 168, 180, 185, 186, 200, 206, 210, 220, 228, 236, 244, 251, 273, 313, 414, 418], "ζ = 1/2": [58, 58, 70, 79, 90, 97, 101, 109, 151, 151, 154, 175, 185, 187, 194, 203, 211, 219, 228, 235, 242, 243, 244, 261, 305, 405, 405]}, "(ζ, ζ, 0)": {"ζ = 0": [0, 0, 0, 30, 30, 53, 53, 63, 90, 90, 126, 137, 147, 185, 186, 186, 194, 199, 230, 234, 240, 240, 293, 294, 307, 424, 445], "ζ = 1/3*": [68, 68, 72, 72, 104, 106, 139, 140, 140, 175, 181, 181, 194, 197, 197, 200, 204, 204, 213, 228, 228, 247, 247, 262, 281, 403, 403], "ζ = 1/2": [58, 58, 70, 79, 90, 97, 101, 109, 151, 151, 154, 175, 185, 187, 194, 203, 211, 219, 228, 235, 242, 243, 244, 261, 305, 405, 405]}, "(0, 0, ζ)": {"ζ = 0": [0, 0, 0, 30, 30, 53, 53, 63, 90, 90, 126, 126, 148, 185, 185, 186, 186, 199, 231, 234, 234, 240, 240, 307, 332, 445, 445], "ζ = 1/4*": [9, 9, 17, 28, 28, 53, 53, 60, 90, 90, 126, 126, 148, 185, 185, 185, 185, 199, 230, 234, 234, 240, 240, 307, 332, 445, 445], "ζ = 1/2": [15, 15, 24, 24, 26, 54, 54, 56, 90, 90, 126, 126, 148, 185, 185, 186, 186, 199, 230, 234, 234, 240, 240, 307, 332, 445, 445]}}, "density_of_states": {"bin_width_cm-1": 25, "percent_of_modes": [0, 4, 11, 9, 5, 6, 8, 13, 13, 12, 5, 2, 3, 0, 0, 0, 7, 1]}, "mean_frequency_cm-1": 184, "mean_frequency_by_element_cm-1": {"Mg": 203, "Ga": 179, "Te": 115, "S": 222}, "debye_temperature_of_the_mean_frequency_K": 353, "widest_gap_cm-1": 71, "branch_groups": [{"branches": 25, "range_cm-1": [0, 332], "kinetic_energy_percent": {"S": 30, "Mg": 24, "Te": 24, "Ga": 22}}, {"branches": 2, "range_cm-1": [403, 445], "kinetic_energy_percent": {"S": 73, "Ga": 26}}], "zero_point_energy_meV_per_atom": 34.3, "vibrational_free_energy_meV_per_atom": {"50 K": 34, "100 K": 30, "200 K": 11, "298 K": -18, "600 K": -150, "1000 K": -383}, "vibrational_entropy_J_per_K_mol_atoms": {"50 K": 3.9, "100 K": 11.3, "200 K": 23.9, "298 K": 32.8, "600 K": 49.5, "1000 K": 62.1}, "isochoric_heat_capacity_J_per_K_mol_atoms": {"50 K": 6.8, "100 K": 14.7, "200 K": 21.1, "298 K": 23.0, "600 K": 24.4, "1000 K": 24.8}, "isochoric_specific_heat_at_298_K_J_per_g_K": 0.385, "mean_on_site_force_constant_N_per_m": {"Mg": 66, "Ga": 170, "Te": 129, "S": 112}, "rms_displacement_along_one_axis_at_298_K_Å": {"Mg": 0.123, "Ga": 0.113, "Te": 0.11, "S": 0.111}, "rms_displacement_along_one_axis_at_0_K_Å": {"Mg": 0.064, "Ga": 0.045, "Te": 0.04, "S": 0.055}, "rms_displacement_by_axis_at_298_K_Å": {"Mg": {"c": 0.12, "perpendicular to c": 0.124}, "Ga": {"c": 0.117, "perpendicular to c": 0.111}, "Te": {"c": 0.119, "perpendicular to c": 0.105}, "S": {"c": 0.109, "perpendicular to c": 0.113}}}, "ground_state": {"method": "r²SCAN+rVV10", "program": "dft", "energy_above_hull_meV_per_atom": 22, "magnetic_order": "none"}, "notes_on_the_results": {"notes": ["The optical frequencies at Γ are without the shift of the longitudinal modes, which takes none above the highest.", "The zone's boundary is listed only where a wave doubles the cell. The softest mode there has 44% of its kinetic energy on Te, 25% on Ga, 20% on S and 10% on Mg, and moves the atoms mostly perpendicular to c.", "The displacements are rough, since they rest on long waves that slide layers, chains or molecules past one another."]}, "run_times": {"this_property": ["r²SCAN+rVV10 single point (9 atoms, 128 k-points): 10 s on 4 vCPUs (AMD EPYC).", "r²SCAN+rVV10 single point, 35 runs: from 6 s (9 atoms, 128 k-points) to 18 s (18 atoms, 64 k-points) on 16 vCPUs, summing to 7.2 min.", "r²SCAN DFPT permittivity and Born charges with their ground state (9 atoms, 98 k-points, 363-point k-mesh for the density and further k-points of its own for the field's response): 2.1 min on 4 vCPUs (AMD EPYC).", "phonopy, phonon spectrum and thermal properties from given force constants (9 atoms): 2 s on 4 vCPUs (AMD EPYC).", "phonopy, phonon density of states from given force constants (9 atoms): 1 s on 4 vCPUs (AMD EPYC).", "phonopy, phonon dispersion from given force constants (9 atoms): 1 s on 4 vCPUs (AMD EPYC).", "Together these used 2.1 vCPU-hours."]}}